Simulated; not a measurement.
{"series": "dissociative adsorption, as the cover of the other sites changes (reaction: SbH₃(g) → SbH₂* + H*; crystal: Si; face: (001)-2×1; at the two atoms of one dimer (bare Ge and bare Ge))", "what_changes": "the cover of the other sites", "about": "These values are gathered from the members' own records, and the series may have further members that aren't given here. A pair of members is compared in the methods that have both. The methods disagree on it if two put it in opposite orders, each by more than any stated margin, and it's otherwise too close to tell if one is within that margin. Signs are counted likewise. A percentage is null where the mean size is within the margin. Agreement between methods doesn't show that they're right.", "quantities": [{"quantity": "the barrier from the lowest earlier minimum on the surface to the saddle, in eV", "methods_and_checks": [{"for": ["H"], "about": "Plane-wave PAW DFT on slabs in the DFT code, with no zero-point terms. A learned potential proposed the structures, r²SCAN+rVV10 converged them, and any other method is a single point on those. This sort of step missed our check against measurements. Against 3 measured activation energies of hydrides' and HCl's sticking on Si(001) and Ge(001), with zero-point terms added and the lowest of our mechanisms for each, r²SCAN+rVV10 was off by 0.33 eV on average (98% of their mean size), and too low in each. On the same structures the error was 0.26 eV (77%) in HSE06-D3(BJ), 0.21 eV (62%) in rev-vdW-DF2, 0.19 eV (57%) in RPBE. An apparent activation energy of sticking is only a rough measure of the saddle's energy from the gas. RPBE has no dispersion term, so can put a state that dispersion binds, as it does a large adsorbed molecule, far too high. The methods' agreement is therefore also counted without it. A value “on a cluster” is a hybrid's on the slab, corrected to the named method on a cluster that is cut from it, and so isn't independent of that hybrid's."}, {"for": ["none"], "about": "Plane-wave PAW DFT on slabs in the DFT code, with no zero-point terms. A learned potential proposed the structures, r²SCAN+rVV10 converged them, and any other method is a single point on those. This sort of step missed our check against measurements. Against 3 measured activation energies of hydrides' and HCl's sticking on Si(001) and Ge(001), with zero-point terms added and the lowest of our mechanisms for each, r²SCAN+rVV10 was off by 0.33 eV on average (98% of their mean size), and too low in each. On the same structures the error was 0.26 eV (77%) in HSE06-D3(BJ), 0.21 eV (62%) in rev-vdW-DF2, 0.19 eV (57%) in RPBE. An apparent activation energy of sticking is only a rough measure of the saddle's energy from the gas. RPBE has no dispersion term, so can put a state that dispersion binds, as it does a large adsorbed molecule, far too high. The methods' agreement is therefore also counted without it."}], "members": [{"member": "H", "r²SCAN+rVV10": 0.46, "CCSD(T) on a cluster": 0.63, "HSE06-D3(BJ)": 0.61, "rev-vdW-DF2": 0.46, "RPBE": 0.42, "ωB97M-V on a cluster": 0.74}, {"member": "none", "note": "Its own record lists a doubt.", "r²SCAN+rVV10": 0.66, "HSE06-D3(BJ)": 0.74, "rev-vdW-DF2": 0.67, "RPBE": 0.66}], "agreement": {"margin": 0.03, "all methods but CCSD(T) on a cluster and RPBE and ωB97M-V on a cluster": {"on_each_member's_sign": {"agree": 2, "disagree": 0}, "on_each_pair's_order": {"agree": 1, "disagree": 0}}, "all methods": {"on_each_member's_sign": {"agree": 2, "disagree": 0}, "on_each_pair's_order": {"agree": 1, "disagree": 0}}, "HSE06-D3(BJ) against r²SCAN+rVV10": {"on_each_member's_sign": {"agree": 2, "disagree": 0}, "on_each_pair's_order": {"agree": 1, "disagree": 0}, "mean_difference": 0.115, "mean_absolute_difference_as_percent_of_the_mean_size": 20.5, "mean_absolute_difference_in_changes_between_members_as_percent_of_their_mean_size": 35.0}, "rev-vdW-DF2 against r²SCAN+rVV10": {"on_each_member's_sign": {"agree": 2, "disagree": 0}, "on_each_pair's_order": {"agree": 1, "disagree": 0}, "mean_difference": 0.005, "mean_absolute_difference_as_percent_of_the_mean_size": 0.9, "mean_absolute_difference_in_changes_between_members_as_percent_of_their_mean_size": 5.0}, "RPBE against r²SCAN+rVV10": {"on_each_member's_sign": {"agree": 2, "disagree": 0}, "on_each_pair's_order": {"agree": 1, "disagree": 0}, "mean_difference": -0.02, "mean_absolute_difference_as_percent_of_the_mean_size": 3.6, "mean_absolute_difference_in_changes_between_members_as_percent_of_their_mean_size": 20.0}}}, {"quantity": "the largest rise on the whole way from the reactants to the products, any desorption included, in eV", "methods_and_checks": [{"for": ["H"], "about": "Plane-wave PAW DFT on slabs in the DFT code, with no zero-point terms. A learned potential proposed the structures, r²SCAN+rVV10 converged them, and any other method is a single point on those. This sort of step missed our check against measurements. Against 3 measured activation energies of hydrides' and HCl's sticking on Si(001) and Ge(001), with zero-point terms added and the lowest of our mechanisms for each, r²SCAN+rVV10 was off by 0.33 eV on average (98% of their mean size), and too low in each. On the same structures the error was 0.26 eV (77%) in HSE06-D3(BJ), 0.21 eV (62%) in rev-vdW-DF2, 0.19 eV (57%) in RPBE. An apparent activation energy of sticking is only a rough measure of the saddle's energy from the gas. RPBE has no dispersion term, so can put a state that dispersion binds, as it does a large adsorbed molecule, far too high. The methods' agreement is therefore also counted without it. A value “on a cluster” is a hybrid's on the slab, corrected to the named method on a cluster that is cut from it, and so isn't independent of that hybrid's."}, {"for": ["none"], "about": "Plane-wave PAW DFT on slabs in the DFT code, with no zero-point terms. A learned potential proposed the structures, r²SCAN+rVV10 converged them, and any other method is a single point on those. This sort of step missed our check against measurements. Against 3 measured activation energies of hydrides' and HCl's sticking on Si(001) and Ge(001), with zero-point terms added and the lowest of our mechanisms for each, r²SCAN+rVV10 was off by 0.33 eV on average (98% of their mean size), and too low in each. On the same structures the error was 0.26 eV (77%) in HSE06-D3(BJ), 0.21 eV (62%) in rev-vdW-DF2, 0.19 eV (57%) in RPBE. An apparent activation energy of sticking is only a rough measure of the saddle's energy from the gas. RPBE has no dispersion term, so can put a state that dispersion binds, as it does a large adsorbed molecule, far too high. The methods' agreement is therefore also counted without it."}], "members": [{"member": "H", "r²SCAN+rVV10": 0.46, "CCSD(T) on a cluster": 0.63, "HSE06-D3(BJ)": 0.61, "rev-vdW-DF2": 0.46, "RPBE": 0.42, "ωB97M-V on a cluster": 0.74}, {"member": "none", "note": "Its own record lists a doubt.", "r²SCAN+rVV10": 0.66, "HSE06-D3(BJ)": 0.74, "rev-vdW-DF2": 0.67, "RPBE": 0.66}], "agreement": {"margin": 0.03, "all methods but CCSD(T) on a cluster and RPBE and ωB97M-V on a cluster": {"on_each_member's_sign": {"agree": 2, "disagree": 0}, "on_each_pair's_order": {"agree": 1, "disagree": 0}}, "all methods": {"on_each_member's_sign": {"agree": 2, "disagree": 0}, "on_each_pair's_order": {"agree": 1, "disagree": 0}}, "HSE06-D3(BJ) against r²SCAN+rVV10": {"on_each_member's_sign": {"agree": 2, "disagree": 0}, "on_each_pair's_order": {"agree": 1, "disagree": 0}, "mean_difference": 0.115, "mean_absolute_difference_as_percent_of_the_mean_size": 20.5, "mean_absolute_difference_in_changes_between_members_as_percent_of_their_mean_size": 35.0}, "rev-vdW-DF2 against r²SCAN+rVV10": {"on_each_member's_sign": {"agree": 2, "disagree": 0}, "on_each_pair's_order": {"agree": 1, "disagree": 0}, "mean_difference": 0.005, "mean_absolute_difference_as_percent_of_the_mean_size": 0.9, "mean_absolute_difference_in_changes_between_members_as_percent_of_their_mean_size": 5.0}, "RPBE against r²SCAN+rVV10": {"on_each_member's_sign": {"agree": 2, "disagree": 0}, "on_each_pair's_order": {"agree": 1, "disagree": 0}, "mean_difference": -0.02, "mean_absolute_difference_as_percent_of_the_mean_size": 3.6, "mean_absolute_difference_in_changes_between_members_as_percent_of_their_mean_size": 20.0}}}, {"quantity": "the saddle's energy from the gas, in eV", "methods_and_checks": [{"for": ["H"], "about": "Plane-wave PAW DFT on slabs in the DFT code, with no zero-point terms. A learned potential proposed the structures, r²SCAN+rVV10 converged them, and any other method is a single point on those. This sort of step missed our check against measurements. Against 3 measured activation energies of hydrides' and HCl's sticking on Si(001) and Ge(001), with zero-point terms added and the lowest of our mechanisms for each, r²SCAN+rVV10 was off by 0.33 eV on average (98% of their mean size), and too low in each. On the same structures the error was 0.26 eV (77%) in HSE06-D3(BJ), 0.21 eV (62%) in rev-vdW-DF2, 0.19 eV (57%) in RPBE. An apparent activation energy of sticking is only a rough measure of the saddle's energy from the gas. RPBE has no dispersion term, so can put a state that dispersion binds, as it does a large adsorbed molecule, far too high. The methods' agreement is therefore also counted without it. A value “on a cluster” is a hybrid's on the slab, corrected to the named method on a cluster that is cut from it, and so isn't independent of that hybrid's."}, {"for": ["none"], "about": "Plane-wave PAW DFT on slabs in the DFT code, with no zero-point terms. A learned potential proposed the structures, r²SCAN+rVV10 converged them, and any other method is a single point on those. This sort of step missed our check against measurements. Against 3 measured activation energies of hydrides' and HCl's sticking on Si(001) and Ge(001), with zero-point terms added and the lowest of our mechanisms for each, r²SCAN+rVV10 was off by 0.33 eV on average (98% of their mean size), and too low in each. On the same structures the error was 0.26 eV (77%) in HSE06-D3(BJ), 0.21 eV (62%) in rev-vdW-DF2, 0.19 eV (57%) in RPBE. An apparent activation energy of sticking is only a rough measure of the saddle's energy from the gas. RPBE has no dispersion term, so can put a state that dispersion binds, as it does a large adsorbed molecule, far too high. The methods' agreement is therefore also counted without it."}], "members": [{"member": "H", "r²SCAN+rVV10": -0.3, "CCSD(T) on a cluster": -0.2, "HSE06-D3(BJ)": -0.38, "rev-vdW-DF2": -0.2, "RPBE": 0.22, "ωB97M-V on a cluster": -0.15}, {"member": "none", "note": "Its own record lists a doubt.", "r²SCAN+rVV10": -0.27, "HSE06-D3(BJ)": -0.4, "rev-vdW-DF2": -0.1, "RPBE": 0.35}], "agreement": {"margin": 0.03, "all methods but CCSD(T) on a cluster and RPBE and ωB97M-V on a cluster": {"on_each_member's_sign": {"agree": 2, "disagree": 0}, "on_each_pair's_order": {"agree": 0, "disagree": 0, "too_close_to_tell": 1}}, "all methods": {"on_each_member's_sign": {"agree": 0, "disagree": 2}, "on_each_pair's_order": {"agree": 0, "disagree": 0, "too_close_to_tell": 1}}, "HSE06-D3(BJ) against r²SCAN+rVV10": {"on_each_member's_sign": {"agree": 2, "disagree": 0}, "on_each_pair's_order": {"agree": 0, "disagree": 0, "too_close_to_tell": 1}, "mean_difference": -0.105, "mean_absolute_difference_as_percent_of_the_mean_size": 36.8, "mean_absolute_difference_in_changes_between_members_as_percent_of_their_mean_size": null}, "rev-vdW-DF2 against r²SCAN+rVV10": {"on_each_member's_sign": {"agree": 2, "disagree": 0}, "on_each_pair's_order": {"agree": 0, "disagree": 0, "too_close_to_tell": 1}, "mean_difference": 0.135, "mean_absolute_difference_as_percent_of_the_mean_size": 47.4, "mean_absolute_difference_in_changes_between_members_as_percent_of_their_mean_size": null}, "RPBE against r²SCAN+rVV10": {"on_each_member's_sign": {"agree": 0, "disagree": 2}, "on_each_pair's_order": {"agree": 0, "disagree": 0, "too_close_to_tell": 1}, "mean_difference": 0.57, "mean_absolute_difference_as_percent_of_the_mean_size": 200.0, "mean_absolute_difference_in_changes_between_members_as_percent_of_their_mean_size": null}}}, {"quantity": "the adsorption energy, in eV", "methods_and_checks": [{"for": ["H"], "about": "Plane-wave PAW DFT on slabs in the DFT code, with no zero-point terms. A learned potential proposed the structures, r²SCAN+rVV10 converged them, and any other method is a single point on those. This sort of step missed our check against measurements. Against 3 measured activation energies of hydrides' and HCl's sticking on Si(001) and Ge(001), with zero-point terms added and the lowest of our mechanisms for each, r²SCAN+rVV10 was off by 0.33 eV on average (98% of their mean size), and too low in each. On the same structures the error was 0.26 eV (77%) in HSE06-D3(BJ), 0.21 eV (62%) in rev-vdW-DF2, 0.19 eV (57%) in RPBE. An apparent activation energy of sticking is only a rough measure of the saddle's energy from the gas. RPBE has no dispersion term, so can put a state that dispersion binds, as it does a large adsorbed molecule, far too high. The methods' agreement is therefore also counted without it. A value “on a cluster” is a hybrid's on the slab, corrected to the named method on a cluster that is cut from it, and so isn't independent of that hybrid's."}, {"for": ["none"], "about": "Plane-wave PAW DFT on slabs in the DFT code, with no zero-point terms. A learned potential proposed the structures, r²SCAN+rVV10 converged them, and any other method is a single point on those. This sort of step missed our check against measurements. Against 3 measured activation energies of hydrides' and HCl's sticking on Si(001) and Ge(001), with zero-point terms added and the lowest of our mechanisms for each, r²SCAN+rVV10 was off by 0.33 eV on average (98% of their mean size), and too low in each. On the same structures the error was 0.26 eV (77%) in HSE06-D3(BJ), 0.21 eV (62%) in rev-vdW-DF2, 0.19 eV (57%) in RPBE. An apparent activation energy of sticking is only a rough measure of the saddle's energy from the gas. RPBE has no dispersion term, so can put a state that dispersion binds, as it does a large adsorbed molecule, far too high. The methods' agreement is therefore also counted without it."}], "members": [{"member": "H", "r²SCAN+rVV10": -0.77, "CCSD(T) on a cluster": -0.83, "HSE06-D3(BJ)": -0.98, "rev-vdW-DF2": -0.66, "RPBE": -0.2, "ωB97M-V on a cluster": -0.89}, {"member": "none", "note": "Its own record lists a doubt.", "r²SCAN+rVV10": -0.93, "HSE06-D3(BJ)": -1.14, "rev-vdW-DF2": -0.77, "RPBE": -0.31}], "agreement": {"margin": 0.03, "all methods but CCSD(T) on a cluster and RPBE and ωB97M-V on a cluster": {"on_each_member's_sign": {"agree": 2, "disagree": 0}, "on_each_pair's_order": {"agree": 1, "disagree": 0}}, "all methods": {"on_each_member's_sign": {"agree": 2, "disagree": 0}, "on_each_pair's_order": {"agree": 1, "disagree": 0}}, "HSE06-D3(BJ) against r²SCAN+rVV10": {"on_each_member's_sign": {"agree": 2, "disagree": 0}, "on_each_pair's_order": {"agree": 1, "disagree": 0}, "mean_difference": -0.21, "mean_absolute_difference_as_percent_of_the_mean_size": 24.7, "mean_absolute_difference_in_changes_between_members_as_percent_of_their_mean_size": 0.0}, "rev-vdW-DF2 against r²SCAN+rVV10": {"on_each_member's_sign": {"agree": 2, "disagree": 0}, "on_each_pair's_order": {"agree": 1, "disagree": 0}, "mean_difference": 0.135, "mean_absolute_difference_as_percent_of_the_mean_size": 15.9, "mean_absolute_difference_in_changes_between_members_as_percent_of_their_mean_size": 31.3}, "RPBE against r²SCAN+rVV10": {"on_each_member's_sign": {"agree": 2, "disagree": 0}, "on_each_pair's_order": {"agree": 1, "disagree": 0}, "mean_difference": 0.595, "mean_absolute_difference_as_percent_of_the_mean_size": 70.0, "mean_absolute_difference_in_changes_between_members_as_percent_of_their_mean_size": 31.3}}}, {"quantity": "the reaction energy, in eV", "methods_and_checks": [{"for": ["H"], "about": "Plane-wave PAW DFT on slabs in the DFT code, with no zero-point terms. A learned potential proposed the structures, r²SCAN+rVV10 converged them, and any other method is a single point on those. This sort of step missed our check against measurements. Against 3 measured activation energies of hydrides' and HCl's sticking on Si(001) and Ge(001), with zero-point terms added and the lowest of our mechanisms for each, r²SCAN+rVV10 was off by 0.33 eV on average (98% of their mean size), and too low in each. On the same structures the error was 0.26 eV (77%) in HSE06-D3(BJ), 0.21 eV (62%) in rev-vdW-DF2, 0.19 eV (57%) in RPBE. An apparent activation energy of sticking is only a rough measure of the saddle's energy from the gas. RPBE has no dispersion term, so can put a state that dispersion binds, as it does a large adsorbed molecule, far too high. The methods' agreement is therefore also counted without it. A value “on a cluster” is a hybrid's on the slab, corrected to the named method on a cluster that is cut from it, and so isn't independent of that hybrid's."}, {"for": ["none"], "about": "Plane-wave PAW DFT on slabs in the DFT code, with no zero-point terms. A learned potential proposed the structures, r²SCAN+rVV10 converged them, and any other method is a single point on those. This sort of step missed our check against measurements. Against 3 measured activation energies of hydrides' and HCl's sticking on Si(001) and Ge(001), with zero-point terms added and the lowest of our mechanisms for each, r²SCAN+rVV10 was off by 0.33 eV on average (98% of their mean size), and too low in each. On the same structures the error was 0.26 eV (77%) in HSE06-D3(BJ), 0.21 eV (62%) in rev-vdW-DF2, 0.19 eV (57%) in RPBE. An apparent activation energy of sticking is only a rough measure of the saddle's energy from the gas. RPBE has no dispersion term, so can put a state that dispersion binds, as it does a large adsorbed molecule, far too high. The methods' agreement is therefore also counted without it."}], "members": [{"member": "H", "r²SCAN+rVV10": -2.24, "CCSD(T) on a cluster": -2.33, "HSE06-D3(BJ)": -2.37, "rev-vdW-DF2": -1.92, "RPBE": -1.48, "ωB97M-V on a cluster": -2.33}, {"member": "none", "note": "Its own record lists a doubt.", "r²SCAN+rVV10": -2.07, "HSE06-D3(BJ)": -2.21, "rev-vdW-DF2": -1.74, "RPBE": -1.27}], "agreement": {"margin": 0.03, "all methods but CCSD(T) on a cluster and RPBE and ωB97M-V on a cluster": {"on_each_member's_sign": {"agree": 2, "disagree": 0}, "on_each_pair's_order": {"agree": 1, "disagree": 0}}, "all methods": {"on_each_member's_sign": {"agree": 2, "disagree": 0}, "on_each_pair's_order": {"agree": 1, "disagree": 0}}, "HSE06-D3(BJ) against r²SCAN+rVV10": {"on_each_member's_sign": {"agree": 2, "disagree": 0}, "on_each_pair's_order": {"agree": 1, "disagree": 0}, "mean_difference": -0.135, "mean_absolute_difference_as_percent_of_the_mean_size": 6.3, "mean_absolute_difference_in_changes_between_members_as_percent_of_their_mean_size": 5.9}, "rev-vdW-DF2 against r²SCAN+rVV10": {"on_each_member's_sign": {"agree": 2, "disagree": 0}, "on_each_pair's_order": {"agree": 1, "disagree": 0}, "mean_difference": 0.325, "mean_absolute_difference_as_percent_of_the_mean_size": 15.1, "mean_absolute_difference_in_changes_between_members_as_percent_of_their_mean_size": 5.9}, "RPBE against r²SCAN+rVV10": {"on_each_member's_sign": {"agree": 2, "disagree": 0}, "on_each_pair's_order": {"agree": 1, "disagree": 0}, "mean_difference": 0.78, "mean_absolute_difference_as_percent_of_the_mean_size": 36.2, "mean_absolute_difference_in_changes_between_members_as_percent_of_their_mean_size": 23.5}}}]}